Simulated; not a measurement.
{"formula": "Pt2GeO6", "space_group": "C2/m", "property": "one free layer's structure and bands, and the energy to peel it off the crystal", "method": {"name": "r²SCAN+rVV10, with HSE06 for the gap that is marked so", "program": "dft", "known_error": "In our tests its exfoliation energies lay within the wide scatter of measurements for three crystals and 35% under the one measurement for a fourth, the gaps of 11 monolayers were on average a fifth narrower than tunnelling spectra give on a substrate (which itself narrows them), and the ionisation energies of three dichalcogenides were within 0.15 eV of the usual values on a substrate, so that with the narrow gaps their affinities came out 0.4 to 0.6 eV too large, while wide-gap BN's ionisation energy was 1.5 eV too small. Those tests were all without HSE06."}, "notes": ["Here k is in the reciprocal vectors of the layer's cell.", "The layer's other figures leave out spin–orbit coupling.", "The shortest contact between the crystal's layers is O–O.", "The layer was relaxed with about 14 Å of vacuum between its images, keeping its symmetry, and wasn't tested for distortions or unstable vibrations. Its cell is converged to about 0.3% by its stress, with any steps made between relaxations in fixed cells.", "The space group and the ground state are the bulk crystal's, as are the sizes of the errors in the later notes, though their warnings about the method hold for the layer too.", "The remaining notes are on the crystal's structure and ground state.", "In our tests on compounds of Rh, Ir, Pd, Pt or Au with oxygen or a halogen, the gap in r²SCAN+rVV10 was typically 30 to 50% narrower than HSE06's, which may itself be too wide."], "caution": "Some of these results are doubtful; see the notes after them.", "structure": {"free_layer": {"layer_group_in_its_standard_setting": "c2/m11", "cell": {"a": 3.017, "b": 8.011, "gamma": 100.85}, "columns": ["element", "x", "y", "height_Å"], "atoms": [["Pt", 0.6637, 0.3274, -0.01], ["Pt", 0.3363, 0.6726, 0.01], ["Ge", 0.0, 0.0, 0.0], ["O", 0.2229, 0.4458, -0.965], ["O", 0.5512, 0.1023, -0.962], ["O", 0.8955, 0.7911, -0.945], ["O", 0.1045, 0.2089, 0.945], ["O", 0.4488, 0.8977, 0.962], ["O", 0.7771, 0.5542, 0.965]], "relaxed_in": "r²SCAN+rVV10"}, "bulk_crystal": {"cell": {"a": 12.246, "b": 3.026, "c": 5.577, "beta": 95.34}, "sites": [["Pt", "4i", 0.3368, 0, 0.6712], ["Ge", "2a", 0, 0, 0], ["O", "4i", 0.1535, 0, 0.089], ["O", "4i", 0.1731, 0, 0.568], ["O", "4i", 0.4984, 0, 0.7755]], "relaxed_in": "r²SCAN+rVV10", "starting_structure": "a calculated one from the Alexandria database"}}, "values": {"exfoliation_energy_meV_per_Å2": 24.9, "exfoliation_energy_meV_per_atom": 66, "layer_band_gap_eV": 2.19, "layer_gap_is_direct": false, "layer_least_direct_gap_eV": 2.5, "layer_valence_top_at": "k = (0, 0.5)", "layer_conduction_bottom_at": "Γ", "layer_band_gap_hse06_eV": 3.54, "layer_band_gap_with_spin_orbit_eV": 2.2, "layer_ionisation_energy_eV": 7.59, "layer_electron_affinity_eV": 5.4, "layer_magnetic_order": "none", "layer_thickness_between_outermost_nuclei_Å": 1.93, "layer_strain_when_freed_percent": -0.3, "layer_spacing_in_the_crystal_Å": 4.31, "shortest_contact_between_layers_Å": 2.94}, "ground_state": {"method": "r²SCAN+rVV10", "program": "dft", "energy_above_hull_meV_per_atom": 107, "magnetic_order": "none"}, "notes_on_the_results": {"notes": ["Where the edges lie is less sure than the gap, since other valleys may come close.", "In HSE06, by the DFT code, at the same positions and without spin–orbit coupling, the layer's gap is 3.54 eV, indirect by 0.32 eV. The crystal's gap in HSE06 is 3.24 eV.", "In the DFT code's r²SCAN+rVV10, the layer's gap is 2.20 eV with spin–orbit coupling and 2.19 eV without."]}, "run_times": {"this_property": ["r²SCAN+rVV10 single point, 10 runs (9 atoms): from 8 s (20 k-points) to 13 s (168 k-points) on 4 vCPUs (AMD EPYC), summing to 1.9 min.", "r²SCAN+rVV10 relaxation in a fixed cell, 4 runs (9 atoms, 24 k-points, cell with vacuum, 5 steps): 15 to 16 s each on 4 vCPUs (AMD EPYC), summing to 63 s.", "r²SCAN+rVV10 single point with band energies, 2 runs (9 atoms, 24 k-points, bands at 55 k-points, cell with vacuum): 9 s each on 16 vCPUs (AMD EPYC).", "r²SCAN+rVV10 single point with band energies, 2 runs (9 atoms, 24 k-points, bands at 22 k-points, cell with vacuum): 14 to 16 s each on 4 vCPUs (AMD EPYC).", "HSE06 single point with band energies, 2 runs (9 atoms): 15 s (96 k-points, bands at 3 k-points) and 30 s (40 k-points, bands at 2 k-points, cell with vacuum) on 16 vCPUs (AMD EPYC).", "r²SCAN+rVV10+SOC single point with band energies (9 atoms, 20 k-points, bands at 13 k-points): 10 s on 16 vCPUs (AMD EPYC).", "Together these used 33 vCPU-minutes."]}}